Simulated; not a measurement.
{"formula": "LiBaNpTe3", "space_group": "Cmcm", "property": "orbital make-up of the electronic states", "method": {"name": "r²SCAN+rVV10, with Löwdin's projections of the states", "program": "our DFT code", "known_error": "In our tests on 61 crystals, our DFT code and VASP agreed within 0.05 eV on a centre and 1 point on a share nine times in ten, but another choice of orbitals often changes a share by 10 to 60% of itself, and typically moves a centre by 0.1 eV, or by 0.3 for an early metal's d and 0.7 for a metal's p."}, "notes": ["Our DFT code projects the states on free atoms' orbitals, made orthogonal by Löwdin's method, and our own script averages over energy, so counts and shares are approximate.", "A shell's centre is the mean energy of the middle 80% of its filled states, over all its element's atoms, and its marks are the means around their 10% and 90% points. Its count includes its share of the bonds, so a formally empty shell has one too.", "Energies are from the valence-band top, and states are counted down to −12 eV, or −17 for Ba 5p, Np 6d, Te 5s and Te 5p. A shell may have gaps between its marks, so its centre is a mean and needn't be a level. Weight in a distant band can pull a mark far out, and the centre too.", "In reality the 5f states of Np are much changed by spin–orbit coupling and by correlation, which are left out, so their figures are only a rough guide.", "The shares of the highest filled and the lowest empty state are means over any states that are degenerate with them. Those within 0.3 eV can differ, since a flatter band nearby can outweigh that state.", "The rest of the states lies in shells that aren't named, such as most elements' outer s, or in no orbital, as between the atoms. Most metals' empty p shells aren't projected on, so their neighbours' counts and shares take in part of that weight.", "The empty d shell of Ba is projected on for the shares, and not for the counts.", "The d shells of Ba and Np are wide enough to take in part of the neighbours' states, so their weight in the filled states can be too high.", "These states are calculated without spin–orbit coupling, which would split Ba 5p and Te 5p, and could mix or swap the make-up of the band edges.", "The remaining notes are on the crystal's structure and ground state.", "A partly filled 5f shell has several states in r²SCAN, and a calculation can end in one that is up to 0.1 eV per atom above the lowest, with another gap and another ranking of the magnetic orders.", "The ground state's moments on neptunium are the spins alone, without the orbital moments that spin–orbit coupling brings. The real moments on neptunium, and their order, may be quite different, or they may vanish.", "The ground state's band edges weren't searched for again with spin–orbit coupling, so its gap with that may be too wide. The ground state's two gaps alone don't show whether spin–orbit coupling has inverted the bands.", "With moments on an open 5f shell, the gap in r²SCAN+rVV10 was typically one to two thirds of HSE06's in our tests, both without spin–orbit coupling, which may narrow them.", "With spin–orbit coupling a gap in r²SCAN+rVV10 is usually too narrow, unless the bands are inverted, so it needn't be nearer the real one than the gap without.", "r²SCAN+rVV10 can choose the wrong magnetic order, or give one to a crystal that really has none."], "structure": {"cell": {"a": 4.589, "b": 14.887, "c": 11.702}, "sites": [["Li", "4c", 0, 0.4728, 0.25], ["Ba", "4c", 0, 0.7496, 0.25], ["Np", "4a", 0, 0, 0], ["Te", "4c", 0, 0.0748, 0.25], ["Te", "8f", 0, 0.3612, 0.0624]], "relaxed_in": "r²SCAN+rVV10", "starting_structure": "a calculated one from the Open Quantum Materials Database"}, "values": {"filled_shells": {"Ba 5p": {"electrons_per_atom": 6.0, "centre_eV": -13.62, "lower_mark_eV": -13.7, "upper_mark_eV": -13.2}, "Np 6d": {"electrons_per_atom": 2.0, "centre_eV": null, "lower_mark_eV": null, "upper_mark_eV": -1.6}, "Np 5f": {"electrons_per_atom": 4.2, "centre_eV": -0.58, "lower_mark_eV": -1.6, "upper_mark_eV": -0.3}, "Te 5s": {"electrons_per_atom": 1.7, "centre_eV": -10.56, "lower_mark_eV": -11.0, "upper_mark_eV": -10.0}, "Te 5p": {"electrons_per_atom": 4.9, "centre_eV": -2.2, "lower_mark_eV": -3.4, "upper_mark_eV": -1.2}}, "shares_within_0.3_eV_of_the_valence_band_top_percent": {"Np 5f": 69, "Te 5p": 25, "Ba 5d": 3, "Np 6d": 1, "the rest": 1}, "shares_within_0.3_eV_of_the_conduction_band_bottom_percent": {"Np 6d": 50, "Ba 5d": 32, "Np 5f": 7, "Te 5p": 5, "the rest": 6}, "shares_of_the_highest_filled_state_percent": {"Np 5f": 60, "Te 5p": 36, "Ba 5d": 2, "the rest": 1}, "shares_of_the_lowest_empty_state_percent": {"Np 6d": 52, "Ba 5d": 38, "Te 5p": 3, "the rest": 7}}, "ground_state": {"method": "r²SCAN+rVV10", "program": "our DFT code", "energy_above_hull_meV_per_atom": 0, "magnetic_order": "antiferromagnetic"}, "notes_on_the_results": {"notes": ["Part of Np 6d lies far down, among the s bands, which pull its lower mark down to −10.5 eV, and can pull its centre too, which comes out at −3.33 eV, so neither is given as a value.", "The highest energy at which Ba 5p holds most of the states is −13.47 eV, and the next band begins 2.10 eV above that."]}, "run_times": {"this_property": ["Our DFT code, r²SCAN+rVV10 single point with density of states, 2 runs (24 atoms, 63 k-points, 240-point k-mesh for the density of states, spin-polarised): 13 min each on 16 vCPUs (Intel Xeon).", "Of these, the runs added for the analysis of the shells (methods run: r²SCAN+rVV10) used 3.4 vCPU-hours.", "Of these, the runs added for the analysis of the band edges (methods run: r²SCAN+rVV10) used 3.5 vCPU-hours.", "A calculation may also rest on runs that weren't added for it."]}}